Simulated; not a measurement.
{"formula": "Rb2AgMnS4", "space_group": "Fddd", "property": "relaxed structure and formation energy", "method": {"name": "r²SCAN+rVV10", "program": "dft"}, "notes": ["A learned potential took the relaxation's first steps, and DFT finished it. No distortion of lower symmetry was looked for, except any that an order of spins or orbitals brings, so the crystal may be unstable against one.", "The hull is built from a list of measured and predicted phases of these elements, in the same method. Most of those were relaxed by a learned potential and then loosely by DFT, which in a few left the potential's cell as it was.", "In our tests the cohesive energies of 22 transition metals missed by 0.4 eV per atom on average, and a compound carries its elements' errors in proportion.", "Our list of phases has no other structure of this formula, so none was compared.", "Without a U, the gap in r²SCAN+rVV10 of a compound with moments on an open d shell can be several times too narrow.", "r²SCAN+rVV10 can choose the wrong magnetic order, or give one to a crystal that really has none."], "structure": {"origin_choice": 2, "cell": {"a": 5.799, "b": 12.959, "c": 22.86}, "sites": [["Rb", "16g", 0.125, 0.125, 0.3031], ["Ag", "8a", 0.125, 0.125, 0.125], ["Mn", "8b", 0.125, 0.125, 0.625], ["S", "32h", 0.0785, 0.2779, 0.8197]], "relaxed_in": "r²SCAN+rVV10", "before_relaxation": {"source": "a calculated one from the Alexandria database", "space_group": "Fddd", "origin_choice": 2, "cell": {"a": 5.849, "b": 13.482, "c": 23.375}, "sites": [["Rb", "16g", 0.125, 0.125, 0.304], ["Ag", "8a", 0.125, 0.125, 0.125], ["Mn", "8b", 0.125, 0.125, 0.625], ["S", "32h", 0.0759, 0.2807, 0.8206]]}}, "values": {"formation_energy_eV_per_atom": -0.836, "energy_above_hull_meV_per_atom": 95, "cohesive_energy_eV_per_atom": 3.41, "band_gap_eV": 0.33, "gap_is_direct": false, "least_direct_gap_eV": 0.54, "density_g_per_cm3": 3.57, "volume_Å3_per_atom": 26.84, "magnetic_order": "ferromagnetic", "kind_of_order_is_decided_in_this_method": true, "net_moment_μB_per_formula_unit": 2.0, "dimensions_of_bonding": 3, "is_polar": false, "nearest_neighbours_Å": {"Mn–S": 2.14, "Ag–S": 2.48, "Rb–S": 3.31}, "neighbours": {"Rb": "8 S at 3.31 to 3.76 Å", "Ag": "4 S at 2.48 Å and 2 Mn at 2.90 Å [AgS₄ tetrahedron, angles 92 to 119°]", "Mn": "4 S at 2.14 Å and 2 Ag at 2.90 Å [MnS₄ tetrahedron]", "S": "1 Mn at 2.14 Å, 1 Ag at 2.48 Å (Mn–S–Ag 77°) and 4 Rb at 3.31 to 3.76 Å"}, "shortest_distances_of_other_pairs_Å": {"Rb–Ag": 3.91, "Rb–Mn": 3.91}, "lowest_mixture_of_other_formulas": [{"formula": "Rb2Mn3S4", "space_group": "Ibam", "share_of_atoms": 0.375, "formation_energy_eV_per_atom": -1.315, "structure_is_from": "the Materials Project"}, {"formula": "Rb2S3", "space_group": "Cmc2_1", "share_of_atoms": 0.24, "formation_energy_eV_per_atom": -0.976, "structure_is_from": "the Materials Project"}, {"formula": "RbAg5S3", "space_group": "P-62c", "share_of_atoms": 0.225, "formation_energy_eV_per_atom": -0.38, "structure_is_from": "the Materials Project"}, {"formula": "Rb2S5", "space_group": "P2_12_12_1", "share_of_atoms": 0.16, "formation_energy_eV_per_atom": -0.74, "structure_is_from": "the Materials Project"}], "energy_above_that_mixture_meV_per_atom": 95}, "notes_on_the_results": {"notes": ["Through its 4 S, Ag shares edges with 2 Mn. Through its 4 S, Mn shares edges with 2 Ag. That count leaves out Rb.", "The formation energy is relative to bcc Rb, fcc Ag, antiferromagnetic δ-Mn (lower in r²SCAN+rVV10 than its usual form) and orthorhombic S₈.", "The band gap is indirect, from a point near k = (0.5, 0.08, 0.5) to Γ. Both edges of the gap belong to the majority spin. The least direct gap within one spin lies at a point near k = (0.47, 0.02, 0.27). Here k is in the reciprocal axes of the conventional cell."], "on_the_method": {"known_error": "On compounds with a large volume per atom in our tests, it missed measured formation enthalpies by 0.06 eV per atom and volumes by 1.7% on average. Its competing phases and elements may have used any of our builds. Put on one zero, their energies agreed within 0.13 meV per atom in nine of ten, but about one magnetic run in fifty ended in another state."}}, "run_times": {"relaxation_and_ground_state": ["The learned potential PET-OMat, first guess at the structure, which DFT may not use (16 atoms): 6 s on 4 vCPUs (AMD EPYC).", "r²SCAN+rVV10 single point, 3 runs (16 atoms): from 15 s (45 k-points, light settings) to 38 s (40 k-points, spin-polarised, light settings) on 4 vCPUs (Intel Xeon), summing to 84 s.", "r²SCAN+rVV10 single point, 16 runs (spin-polarised): from 7 s (16 atoms, 96 k-points, light settings) to 95 s (32 atoms, 60 k-points) on 16 vCPUs, summing to 7.5 min.", "r²SCAN+rVV10 relaxation (16 atoms, 48 k-points, spin-polarised, 6 steps): 37 s on 16 vCPUs (Intel Xeon).", "r²SCAN+rVV10 single point with band energies, 3 runs (16 atoms, 120 k-points, spin-polarised): from 15 s (bands at 68 k-points) to 52 s (bands at 75 k-points) on 16 vCPUs, summing to 1.9 min.", "Together these used 2.8 vCPU-hours."]}}